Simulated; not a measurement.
{"formula": "Ba4Pt3O9", "space_group": "P1", "property": "elastic stiffness", "method": {"name": "r²SCAN, from the stresses under strains of about 1% with the atoms relaxed, at 0 K", "program": "dft", "known_error": "In our tests of r²SCAN on semiconductors and insulators without moments, the bulk modulus was typically 6% from the measured one (167 crystals), and the shear modulus 4%, mostly too high (57)."}, "notes": ["The constants are the independent ones, in Voigt's notation, with x along a and y in the plane of a and b.", "The first three moduli are a polycrystal's, as Hill's means of Reuss's and Voigt's bounds, and they give the sound speeds and the Debye temperature. The hydrostatic bulk modulus is a single crystal's, in the limit of zero pressure. The minimum conductivity is Cahill's estimate of what vibrations alone would carry in the same solid fully disordered, at high temperature, and isn't the crystal's.", "An elastically stable crystal can still have unstable vibrations.", "The values leave out spin–orbit coupling.", "The remaining notes are on the crystal's structure and ground state.", "In our tests on compounds of Rh, Ir, Pd, Pt or Au with oxygen or a halogen, the gap in r²SCAN was typically 30 to 50% narrower than HSE06's, which may itself be too wide."], "values": {"bulk_modulus_GPa": 101, "shear_modulus_GPa": 41.2, "young_modulus_GPa": 109, "poisson_ratio": 0.32, "elastically_stable": true, "elastic_constants_GPa": {"C11": 205, "C12": 67.3, "C13": 73.7, "C22": 154, "C23": 64.8, "C33": 148, "C44": 41.1, "C55": 38.7, "C66": 30.8, "C14": 1.3, "C15": -0.3, "C16": 0.7, "C24": -0.9, "C25": -1.8, "C26": 0.2, "C34": -2.4, "C35": 1.0, "C36": -0.4, "C45": 0.2, "C46": -2.8, "C56": 0.5}, "density_g_per_cm3": 8.33, "hydrostatic_bulk_modulus_GPa": 99.7, "bulk_modulus_bounds_GPa": [99.7, 102], "shear_modulus_bounds_GPa": [40.2, 42.2], "universal_anisotropy_index": 0.27, "bulk_over_shear_modulus": 2.45, "young_moduli_along_x_y_z_GPa": [158, 118, 108], "linear_compressibilities_along_x_y_z_per_TPa": [2.18, 3.86, 3.99], "longitudinal_sound_speed_km_per_s": 4.32, "transverse_sound_speed_km_per_s": 2.22, "mean_sound_speed_km_per_s": 2.49, "debye_temperature_K": 295, "minimum_lattice_thermal_conductivity_W_per_m_K": 0.77}, "structure": {"cell": {"a": 8.625, "b": 10.062, "c": 10.114, "alpha": 119.44, "beta": 90.03, "gamma": 90.05}, "sites": [["Ba", "1a", 0, 0, 0], ["Ba", "1a", 0.0003, 0.3587, 0.705], ["Ba", "1a", 0.006, 0.7058, 0.3456], ["Ba", "1a", 0.2496, 0.6862, 0.6761], ["Ba", "1a", 0.2521, 0.0129, 0.3415], ["Ba", "1a", 0.2564, 0.3415, 0.0135], ["Ba", "1a", 0.5007, 0.0079, 0.0282], ["Ba", "1a", 0.5036, 0.6773, 0.3383], ["Ba", "1a", 0.5048, 0.3824, 0.6806], ["Ba", "1a", 0.7521, 0.0374, 0.3664], ["Ba", "1a", 0.7526, 0.6886, 0.6647], ["Ba", "1a", 0.7549, 0.3225, 0.0172], ["Pt", "1a", 0.0909, 0.6788, 0.003], ["Pt", "1a", 0.172, 0.0162, 0.6704], ["Pt", "1a", 0.3327, 0.3379, 0.3362], ["Pt", "1a", 0.4133, 0.6797, 0.0039], ["Pt", "1a", 0.5103, 0.0922, 0.7504], ["Pt", "1a", 0.6562, 0.34, 0.3395], ["Pt", "1a", 0.7518, 0.6815, 0.084], ["Pt", "1a", 0.8486, 0.0175, 0.6725], ["Pt", "1a", 0.9945, 0.4174, 0.4133], ["O", "1a", 0.0092, 0.8675, 0.6677], ["O", "1a", 0.0095, 0.0331, 0.53], ["O", "1a", 0.0118, 0.1699, 0.8375], ["O", "1a", 0.1759, 0.4795, 0.326], ["O", "1a", 0.1798, 0.3459, 0.4903], ["O", "1a", 0.2197, 0.1638, 0.1708], ["O", "1a", 0.2509, 0.8271, 0.0068], ["O", "1a", 0.2527, 0.5301, 0.8586], ["O", "1a", 0.2538, 0.6741, 0.1567], ["O", "1a", 0.2846, 0.8511, 0.4972], ["O", "1a", 0.3269, 0.0077, 0.8136], ["O", "1a", 0.327, 0.1707, 0.6794], ["O", "1a", 0.4942, 0.1979, 0.3554], ["O", "1a", 0.4948, 0.5036, 0.4872], ["O", "1a", 0.4963, 0.3361, 0.188], ["O", "1a", 0.5272, 0.69, 0.8354], ["O", "1a", 0.5644, 0.828, 0.1615], ["O", "1a", 0.5699, 0.5312, 0.0076], ["O", "1a", 0.6947, 0.0091, 0.8182], ["O", "1a", 0.6963, 0.178, 0.6872], ["O", "1a", 0.7307, 0.8528, 0.4996], ["O", "1a", 0.774, 0.1623, 0.1764], ["O", "1a", 0.8071, 0.3567, 0.5009], ["O", "1a", 0.8112, 0.4866, 0.3331], ["O", "1a", 0.9348, 0.5326, 0.0115], ["O", "1a", 0.9387, 0.8311, 0.155], ["O", "1a", 0.9765, 0.6792, 0.831]], "relaxed_in": "r²SCAN", "starting_structure": "a calculated one from the Materials Project"}, "ground_state": {"method": "r²SCAN", "program": "dft", "energy_above_hull_meV_per_atom": 0, "magnetic_order": "none"}, "run_times": {"this_property": ["r²SCAN relaxation in a fixed cell for the elastic constants, 7 runs (48 atoms, 36 k-points): from 80 s (3 steps) to 6.3 min (5 steps) on 16 vCPUs, summing to 20 min.", "r²SCAN relaxation in a fixed cell for the elastic constants, 6 runs (48 atoms, 36 k-points, 5 steps): 7 s each on one H100 GPU, summing to 40 s.", "Together these used 5.2 vCPU-hours and 40 s of an H100."]}}